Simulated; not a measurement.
{"formula": "Cu2ZnSnSe4", "space_group": "I-4", "property": "core-level shift in X-ray photoemission", "of": {"line": "Cu 2p", "reference": "copper, in space group 225"}, "method": {"name": "r²SCAN without spin–orbit coupling, with a core electron taken out of one atom in a supercell of 64 atoms, and the valence electrons relaxed (ΔSCF). Our own script subtracts the reference crystal's result", "program": "VASP 6.6.1", "known_error": "In our tests on 31 lines of mostly covalent crystals with a gap and no oxygen or halogen, it missed the measured shifts by 0.3 eV on average, usually too high, and by about 0.9 in diamond, AlN and ZnS, while in ionic oxides most shifts were about 1 eV too high."}, "notes": ["Counted from the valence band's top, as the known error's measurements of such crystals are too, a shift tells as much of that top as of the atom's charge. Counted from the Fermi level, as most spectra are, the line would lie higher by up to that top's real distance from the conduction band. The top is r²SCAN's, whose error differs between kinds of state, so a small shift between two crystals with unlike tops may be the functional's.", "The sites of Cu are numbered as the structure lists them, and a value without a site is the mean over its atoms.", "A positive shift is a higher binding energy than the reference's. The initial-state part is from the level's depth in the ground state, and the screening part is positive where the hole is screened less well than in the reference. Satellites, vibrations and surfaces are left out.", "The level's depth is from the crystal's own cell, and the screening part from two runs of the supercell with the same settings, with the hole and without. There the hole's atom is a species of its own, and the others may have softer PAW files.", "The reference was calculated at its measured structure.", "The remaining notes are on the crystal's structure and ground state.", "r²SCAN puts Cu's and Ag's filled d levels too high, so such a compound's gap is typically 0.6 to 1.1 eV too narrow, and can close."], "caution": "Some of these results are doubtful; see the notes after them.", "structure": {"cell": {"a": 5.699, "c": 11.383}, "sites": [["Cu", "2a", 0, 0, 0], ["Cu", "2c", 0, 0.5, 0.25], ["Zn", "2b", 0, 0, 0.5], ["Sn", "2d", 0, 0.5, 0.75], ["Se", "8g", 0.2332, 0.2591, 0.1201]], "relaxed_in": "r²SCAN", "starting_structure": "a calculated one from the Materials Project"}, "values": {"binding_energy_from_the_valence_band_top_eV": 932.13, "binding_energy_shift_eV": -0.57, "initial_state_part_eV": -1.31, "screening_part_eV": 0.74, "binding_energy_from_the_valence_band_top_by_site_eV": {"Cu1": 932.12, "Cu2": 932.14}, "binding_energy_shift_by_site_eV": {"Cu1": -0.58, "Cu2": -0.56}, "initial_state_part_by_site_eV": {"Cu1": -1.32, "Cu2": -1.31}, "screening_part_by_site_eV": {"Cu1": 0.74, "Cu2": 0.74}, "counted_from": "the valence band's top", "reference_counted_from": "the Fermi level"}, "ground_state": {"method": "r²SCAN", "program": "our DFT code", "energy_above_hull_meV_per_atom": 6, "magnetic_order": "none"}, "notes_on_the_results": {"notes": ["The permittivity couldn't be calculated, so the supercell is left charged, with no correction for that. The energies may be too low by 0.1 to 0.3 eV."]}, "run_times": {"this_property": ["VASP, r²SCAN ground state with its core levels, 2 runs: 18 s (1 atom, 26×26×26 k-mesh) and 86 s (8 atoms, 432 k-points) on 16 vCPUs (AMD EPYC).", "VASP, r²SCAN ΔSCF core-level binding energy from a ground state and a core-hole run, 3 runs: from 3.9 min (27 atoms, 4×4×4 k-mesh) to 8.8 min (64 atoms, 9 k-points) on 16 vCPUs, summing to 18 min.", "Together these used 5.4 vCPU-hours.", "Its runs, timed or not, include those on its reference."]}}